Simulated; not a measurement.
{"formula": "K2Sn(NH2)6", "space_group": "R-3", "property": "point defect", "of": {"defect": "N vacancy"}, "method": {"name": "DD-RSH-CAM supercell at one k-point, with the atoms held where r²SCAN left them after a search in PBEsol, and corrected for its size", "program": "VASP 6.6.1, with our DFT code for the band gap and the permittivities, and pydefect 0.10.1 for the correction", "known_error": "Seven anion vacancies' levels were 0.2 eV from measured ones on average."}, "notes": ["Charges from +3 to −1 were calculated, in a supercell of 84 atoms whose images lie 9.9 Å apart. There, at one mean-value k-point, away from Γ, VASP relaxed 15 defect structures with PBEsol, and then, with r²SCAN, the best at each charge that the defect held. A relaxation stops, often at its first step in the second functional, once it is predicted to gain under 4 meV more in the first or 8 meV in the second, and that gain is counted. One that runs out of steps may have up to 50 meV left. The size correction (after Kumagai and Oba) uses a static permittivity of 4.7 to 5.3 by axis.", "VASP then ran DD-RSH-CAM on four of the defect's structures and on the perfect cell, with the atoms held. Those are the states that were stable in r²SCAN or might become so, and the hybrid hasn't tested any other charge. The valence-band top is the perfect cell's highest level, moved by r²SCAN's step from its k-point to the true top, and the gap of 6.0 eV is DD-RSH-CAM's by our DFT code. These values leave out spin–orbit coupling, which hardly changes the ground state's gap. DD-RSH-CAM's share of exact exchange falls from 100% at short range to 38% at long range, which is the inverse of the crystal's electronic permittivity, and is half way between at 0.4 Å.", "Only the nearest neighbours are listed, so longer bonds may be left out.", "The remaining notes are on the crystal's structure and ground state.", "The gap in r²SCAN is typically 20 to 30% too narrow, by our tests."], "caution": "Some of these results are doubtful; see the notes after them.", "values": {"host_band_gap_eV": 6.05, "stable_charges": [1, -1], "further_charges_may_be_stable": true, "transition_levels": [{"charges": "+1/-1", "above_valence_band_eV": 4.99, "below_conduction_band_eV": 1.06}]}, "structure": {"cell": {"a": 6.317, "c": 20.026}, "sites": [["K", "6c", 0, 0, 0.178], ["Sn", "3a", 0, 0, 0], ["N", "18f", 0.003, 0.2795, 0.0657], ["H", "18f", 0.0421, 0.7636, 0.2957], ["H", "18f", 0.0692, 0.5534, 0.2584]], "relaxed_in": "r²SCAN", "starting_structure": "a calculated one from the Materials Project"}, "ground_state": {"method": "r²SCAN", "program": "our DFT code", "energy_above_hull_meV_per_atom": 0, "magnetic_order": "none"}, "notes_on_the_results": {"notes": ["As the Fermi level rises through the gap, the defect's charge goes from +1 to −1. (+1/−1) lies 4.99 eV above the valence-band top and 1.06 eV below the conduction-band bottom. It takes more than one electron at once, but there the charge 0 lies 0.03 eV higher, so near that a negative U isn't shown.", "Counting from the valence-band top, the study from r²SCAN's energies, in HSE06's gap of 3.8 eV, has (+1/0) at 2.57 eV. That puts (+1/0) 1.27 eV below HSE06's conduction-band bottom. That study's energy at a charge of 0 isn't plain r²SCAN's, whose self-interaction tends to spread a carrier. The trapped electron's energy is taken from its orbital, as calculated in the same structure without that carrier. Not all of that study's levels are settled.", "At a charge of +1, one H atom nearby moves 2.9 Å away from the site, and then has 1 N at 1.03 Å. At a charge of −1, one H atom nearby moves 2.7 Å away from the site, and then has 1 N at 1.02 Å, while 2 other H atoms move 1.7 to 1.9 Å towards the site.", "With self-interaction taken out, the study in r²SCAN traps an electron 1.27 eV from the conduction-band bottom, at a charge of 0. Methods can differ by half an eV or more on such a carrier, even on one structure.", "No starting structure put a second electron into the first one's distortion, so a state with two may lie lower than any here, which would deepen its level or add one."]}, "run_times": {"this_property": ["Our DFT code, r²SCAN DFPT permittivity and Born charges with their ground state (21 atoms, 81 k-points, further k-points of its own for the field's response): 11 s on 16 vCPUs (AMD EPYC).", "Our DFT code, RPA@r²SCAN dielectric matrix at one q-point with its ground state (21 atoms, 4 k-points, 962 empty bands, 150 eV screening cutoff): 15 s on 16 vCPUs (AMD EPYC).", "Our DFT code, DD-RSH-CAM single point (21 atoms, 50 k-points): 34 s on 16 vCPUs (AMD EPYC).", "Our DFT code, r²SCAN single point (21 atoms, 50 k-points): 6 s on 4 vCPUs (AMD EPYC).", "Our DFT code, HSE06 single point (21 atoms, 50 k-points): 31 s on 16 vCPUs (AMD EPYC).", "Our DFT code, r²SCAN single point with band energies (21 atoms, 98 k-points, bands at 4 k-points): 9 s on 4 vCPUs (AMD EPYC).", "Our DFT code, r²SCAN DFPT Γ-point phonons, permittivity and Born charges with their ground state (21 atoms, 81 k-points, further k-points of its own for the field's response): 32 s on 16 vCPUs (AMD EPYC).", "pydefect, finite-size charge corrections, 21 runs: 2 to 4 s each on 4 vCPUs, summing to 55 s.", "Its runs, timed or not, include those on the perfect crystal, and the semilocal search for the defect's structures."]}}